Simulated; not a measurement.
{"formula": "SnN2S2", "space_group": "C2/m", "property": "band gap", "method": {"name": "HSE06, without phonons or spin–orbit coupling, but for the values that name the coupling", "program": "dft", "known_error": "In our tests on 150 semiconductors to which it gave 1 to 4 eV, HSE06 missed the measured gap by 0.3 eV on average, and was up to about 1 eV too narrow in ionic ones."}, "notes": ["HSE06's band edges were sought on its k-mesh, at points where the ground state's bands lie at or near their edges, and where its own levels pointed to a narrower gap. So a place that symmetry doesn't fix is usually taken from those bands, and is only rough.", "The change that spin–orbit coupling makes to the gap is from HSE06 made self-consistent with it.", "Coordinates of k are in the reciprocal axes of the conventional cell."], "values": {"band_gap_eV": 2.48, "gap_type": "indirect", "valence_top_at": "near k = (0.28, 0, −0.35)", "conduction_bottom_at": "zone-boundary point k = (0.5, 0.5, 0)", "least_direct_gap_eV": 2.77, "least_direct_gap_at": "zone-boundary point k = (0.5, 0.5, 0)", "band_gap_with_spin_orbit_eV": 2.48, "least_direct_gap_with_spin_orbit_eV": 2.77}, "structure": {"cell": {"a": 6.34, "b": 3.655, "c": 9.993, "beta": 107.83}, "sites": [["Sn", "2a", 0, 0, 0], ["N", "4i", 0.0787, 0, 0.5425], ["S", "4i", 0.4075, 0, 0.1539]], "relaxed_in": "r²SCAN+rVV10", "starting_structure": "a calculated one from the Alexandria database"}, "ground_state": {"method": "r²SCAN+rVV10", "program": "dft", "energy_above_hull_meV_per_atom": 11, "band_gap_eV": 1.96, "band_gap_with_spin_orbit_eV": 1.96, "magnetic_order": "none"}, "notes_on_the_results": {"notes": ["The remaining notes are on the crystal's structure and ground state.", "The crystal's relaxation began in space group P-1 with 5 atoms in the primitive cell, and ended within 0.03 Å of the higher symmetry of space group C2/m."]}, "run_times": {"this_property": ["HSE06 single point with band energies, 2 runs (5 atoms): 10 s (50 k-points, bands at 2 k-points) and 16 s (112 k-points, bands at 9 k-points) on 16 vCPUs (AMD EPYC).", "HSE06+SOC single point with band energies (5 atoms, 50 k-points, bands at 2 k-points): 42 s on 16 vCPUs (AMD EPYC).", "Together these used 18 vCPU-minutes."]}}